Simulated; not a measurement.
{"formula": "Tb7PtI12", "space_group": "R-3", "property": "relaxed structure and formation energy", "method": {"name": "r²SCAN+rVV10", "program": "our DFT code", "known_error": "On compounds with a large volume per atom in our tests, it missed measured formation enthalpies by 0.06 eV per atom and volumes by 1.7% on average. Its competing phases and elements may have used one too. Put on one zero, their energies agreed within 0.13 meV per atom in nine of ten, but about one magnetic run in fifty ended in another state."}, "notes": ["A learned potential took the relaxation's first steps, and DFT finished it. No distortion of lower symmetry was looked for, except any that an order of spins or orbitals brings, so the crystal may be unstable against one.", "The values with spin–orbit coupling rest on a further run, with no atom moved and the spins started along c. All the others leave it out. In our tests on six compounds, our DFT code and VASP differed by 0.01 eV per atom on average in the coupling's effect on the formation energy.", "The hull is built from a list of measured and predicted phases of these elements, in the same method. Most of those were relaxed by a learned potential and then loosely by DFT, which in a few left the potential's cell as it was.", "A label such as Tb1 counts that element's sites, in the structure's order.", "Our list of phases has no other structure of this formula, so none was compared.", "Tb is calculated as trivalent, with its 4f electrons held in the core, so their moment and levels are left out. Its PAW file is pslibrary's, regenerated with an added f projector that was set by agreement with VASP.", "Holding 4f in the core leaves false steps in formation energy from one lanthanide to the next. The energy above the hull mostly cancels these steps. A frozen 4f shell overstates the lanthanides' contraction. In our r²SCAN tests against measured cells, insulators' volumes were typically 2% too large with Pr or Nd and 1 to 2% too small with Dy to Tm, against 0.5% too large with Y, La or Lu.", "Its gap is called direct or indirect in the zone of the magnetic cell, which is twice as large as the crystal's primitive cell and folds its bands.", "Its values with spin–orbit coupling are our DFT code's without it, plus the changes that VASP finds in r²SCAN, since our DFT code can't add it with our PAW files that hold 4f electrons in the core.", "r²SCAN+rVV10 can choose the wrong magnetic order, or give one to a crystal that really has none."], "caution": "Some of these results are doubtful; see the notes after them.", "values": {"formation_energy_eV_per_atom": -1.516, "energy_above_hull_meV_per_atom": 6, "band_gap_eV": 0.19, "gap_is_direct": false, "least_direct_gap_eV": 0.3, "density_g_per_cm3": 6.44, "volume_Å3_per_atom": 36.49, "magnetic_order_without_4f_moments": "antiferromagnetic", "kind_of_order_is_decided_in_this_method": true, "net_moment_without_4f_moments_μB_per_formula_unit": 0.0, "formation_energy_with_spin_orbit_eV_per_atom": -1.495, "band_gap_with_spin_orbit_eV": 0.18, "dimensions_of_bonding": 3, "is_polar": false, "nearest_neighbours_Å": {"Tb–Pt": 2.72, "Tb–I": 3.07}, "neighbours": {"Tb1": "6 I at 3.07 Å [TbI₆ octahedron, angles 87 to 93°]", "Tb2": "1 Pt at 2.72 Å and 5 I at 3.11 to 3.26 Å", "Pt": "6 Tb at 2.72 Å [octahedron]", "I1": "3 Tb (1 at 3.11, 1 at 3.15 and 1 at 3.26 Å)", "I2": "3 Tb (1 at 3.07, 1 at 3.15 and 1 at 3.16 Å)"}, "shortest_distances_of_other_pairs_Å": {"Tb–Tb": 3.84}, "lowest_mixture_of_other_formulas": [{"formula": "Tb6PtI10", "space_group": "P-1", "share_of_atoms": 0.85, "formation_energy_eV_per_atom": -1.526, "structure_is_by_analogy": true}, {"formula": "TbI2", "space_group": "R3m", "share_of_atoms": 0.15, "formation_energy_eV_per_atom": -1.499, "structure_is_from": "Alexandria"}], "energy_above_that_mixture_meV_per_atom": 6}, "structure": {"cell": {"a": 15.505, "c": 10.515}, "sites": [["Tb", "3a", 0, 0, 0], ["Tb", "18f", 0.0448, 0.1601, 0.3507], ["Pt", "3b", 0, 0, 0.5], ["I", "18f", 0.0187, 0.5869, 0.162], ["I", "18f", 0.0525, 0.1866, 0.8417]], "relaxed_in": "r²SCAN+rVV10", "before_relaxation": {"source": "a calculated one from the Materials Project", "space_group": "R-3", "cell": {"a": 15.685, "c": 10.667}, "sites": [["Tb", "3a", 0, 0, 0], ["Tb", "18f", 0.0445, 0.1589, 0.3528], ["Pt", "3b", 0, 0, 0.5], ["I", "18f", 0.0198, 0.5859, 0.1608], ["I", "18f", 0.0519, 0.1835, 0.8403]]}}, "notes_on_the_results": {"notes": ["Its only moments lie outside the 4f shells of Tb. The real crystal's order would be set by the 4f moments, which are left out.", "Through its 6 I, Tb1 shares edges with 6 Tb. Through its 5 I, Tb2 shares edges with 2 Tb, and corners with 6 Tb (Tb–I–Tb 75 to 173°). That count leaves out Pt.", "The formation energy is relative to hcp Tb (taken without spin, though weak 5d moments would lower that metal by about 20 meV per atom in r²SCAN with 4f frozen), fcc Pt and solid I₂.", "The spins lie 9.6 Å or more apart and hardly couple, so they would be paramagnetic at all but the lowest temperatures.", "In VASP's r²SCAN, the gap with spin–orbit coupling is 0.19 eV, against 0.20 eV without it. Spin–orbit coupling changes the gap by at most a third, and on average narrows the direct gaps by under a third of the least one, so the bands are taken not to be inverted by it. Its band edges weren't searched for again with spin–orbit coupling, so its gap with that may be too wide.", "In r²SCAN+rVV10, a gap as narrow as this crystal's is often half the real one, or less."]}, "run_times": {"relaxation_and_ground_state": ["The learned potential PET-OMat, first guess at the structure, which DFT may not use (20 atoms): 8 s on 4 vCPUs (AMD EPYC).", "Our DFT code, r²SCAN+rVV10 single point, 7 runs (spin-polarised): from 10 s (20 atoms, 3×3×3 k-mesh, light settings) to 41 s (40 atoms, 16 k-points, light settings) on 16 vCPUs (AMD EPYC), summing to 3.0 min.", "Our DFT code, r²SCAN+rVV10 single point (20 atoms, 3×3×3 k-mesh, light settings): 13 s on 4 vCPUs (AMD EPYC).", "Our DFT code, r²SCAN+rVV10 relaxation, 4 runs (spin-polarised): from 29 s (20 atoms, 4×4×4 k-mesh, 2 steps) to 2.3 min (40 atoms, 32 k-points, 2 steps) on 16 vCPUs (AMD EPYC), summing to 4.7 min.", "Our DFT code, r²SCAN+rVV10 single point with band energies, 2 runs (40 atoms, 32 k-points, spin-polarised): 2.1 min (bands at 29 k-points) and 3.4 min (bands at 64 k-points) on 16 vCPUs (AMD EPYC)."]}}